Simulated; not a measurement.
{"title": "Diffusion of W through C49 TiSi₂, by Ti vacancies", "series": ["Guests in C49 TiSi₂, on the Ti site", "W in silicides, on a metal's site"], "method": "Plane-wave PAW DFT in our DFT code, in a neutral periodic cell of the ideal crystal, of fixed size, at 0 K, with no zero-point energy or spin–orbit coupling. The learned potentials PET-MAD-S 1.6 and PET-OMat-S 1.0 proposed starting structures, and give none of the values. r²SCAN relaxed them with quicker settings: a 2×2×2 k-mesh, a smearing of 0.2 eV, coarser grids, larger cores for a host's late metals, and plane waves that fade out around 390 eV. r²SCAN's energies are single points at those structures, on a 5×5×5 mesh (interpolated from a coarser one) with that cutoff at 390 eV and a search for lower electronic and magnetic states, and are extrapolated from a smearing of 0.1 eV to none. PBEsol, RPBE and optB86b-vdW gave single points on the coarse mesh, with spin only where r²SCAN has moments and with those structures stretched to each one's own lattice, and take r²SCAN's correction for the mesh.", "search": "As the barrier was high, each potential led a search of its own. In the one that is kept, the potential found 33 forms and tried 250 paths between them. Over both, r²SCAN made 65 relaxations, screened the saddles that could matter by single points, and made 52 climbing-image elastic bands, from bent starts. No saddle's vibrations were calculated. The search allows one vacancy, within 6.0 Å of the guest, and at most one host atom on a wrong site, so it leaves out clusters of vacancies. This is diffusion through the perfect lattice, while in a real film grain boundaries are often much faster.", "definitions": "The migration barrier is the highest saddle of the lowest path found on which the guest can travel without end, over the defect's lowest form. The pair has to travel as a whole, so the vacancy must also get round the guest, or leave it and come back. A binding energy is positive where the two attract. The activation energies are the highest saddle over the lone guest on its site, with and without the cost of making the vacancy, and hold at low temperature while few guests are paired. But where a vacancy costs less than the binding energy, most guests on these sites are paired in equilibrium, so the one with equilibrium vacancies counts from the pair, and equals the migration barrier. Clusters aren't allowed for. A guest that prefers another sort of site has to pay that difference too. A removed host atom goes to a reservoir at either of two limits. Each is where the host meets that pure element (hexagonal close-packed Ti; diamond-cubic Si) or, if that comes first, where the other element's vacancies cost nothing. Each method has its own limits, which are named as in r²SCAN. These are outer bounds, which ignore antisites, the host's other compounds and any that the guest would form. A relaxation volume is by how much the defect would swell the crystal at a fixed shape (which the bulk modulus also assumes), and directions are on the conventional cell's three axes.", "known_errors": "Against measurements, the main method's activation energies with equilibrium vacancies, taken at a pure element's chemical potential or midway between the two and not at these records' narrower limits, were 51% off on average (2.25 eV, and at worst 101% too high, for Mo in MoSi₂) for 10 cases in TiC, ZrC, NbC, NiAl, MoSi₂, TiSi₂, CoSi₂ and TiN, and 9 were too high. That misses our mark for the values. The other functionals erred alike. The cell's size and the search's limits explain a part. The rest, which wasn't tested, is probably that real samples are off stoichiometry, and diffuse by clusters of defects or along boundaries. So diffusion in a real film may be many decades faster. The barrier wasn't checked apart from the other terms. In tests, a final mesh 1.6 times as dense moved 9 barriers by 0.01 eV on average (0.4% of their size, and 0.03 eV at most), and 21 vacancies' formation energies by 0.03 eV on average (1.4% of their size, and 0.13 eV at most). Cells of twice the size moved 14 barriers by 0.09 eV on average (3.0% of their size, and 0.39 eV at most), and 12 vacancies' formation energies by 0.07 eV on average (2.3% of their size, and 0.29 eV at most). VASP in our DFT code's place moved 7 barriers by 0.01 eV on average (0.3% of their size, and 0.02 eV at most), and 4 vacancies' formation energies by 0.01 eV on average (0.3% of their size, and 0.02 eV at most). The search can miss a lower path or form. Of 53 routes that a test searched again, twice as hard and with other potentials, 4 ended with a saddle or a resting form over 0.1 eV lower, and 2 with one that much higher, by up to 23% of the barrier. Binding energies are less sure in proportion. The denser mesh moved 7 of them by 0.03 eV on average (9% of their size, and 0.06 eV at most), and the larger cells moved 10 by 0.04 eV (10%, and 0.14 eV at most).", "host": {"name": "C49 TiSi₂", "structure": "ZrSi₂ type (C49)", "space_group": "Cmcm (63)", "r²SCAN lattice constants, Å": [3.527, 13.514, 3.565], "r²SCAN bulk modulus, GPa": 139, "supercell": "120 sites, at least 13.2 Å from their images", "formation energy, eV per atom": {"r²SCAN": -0.55, "PBEsol": -0.67, "RPBE": -0.52, "optB86b-vdW": -0.57}, "r²SCAN mean Bader charges, e": {"Ti": 1.25, "Si": -0.62}, "r²SCAN chemical potentials, in eV from the pure elements'": {"Ti-rich (where Si vacancies cost nothing)": {"Ti": -0.25, "Si": -0.71}, "Si-rich": {"Ti": -1.66, "Si": 0.0}}}, "values": {"migration barrier, eV": {"r²SCAN": 5.29, "PBEsol": 5.13, "RPBE": 4.7, "optB86b-vdW": 4.92}, "vacancy's formation energy, eV": {"against pure Ti": {"r²SCAN": 2.93, "PBEsol": 2.94, "RPBE": 2.59, "optB86b-vdW": 2.79}, "Ti-rich (where Si vacancies cost nothing)": {"r²SCAN": 2.69, "PBEsol": 2.94, "RPBE": 2.4, "optB86b-vdW": 2.79}, "Si-rich": {"r²SCAN": 1.27, "PBEsol": 0.93, "RPBE": 1.03, "optB86b-vdW": 1.09}}, "activation energy with equilibrium vacancies, eV": {"Ti-rich (where Si vacancies cost nothing)": {"r²SCAN": 7.67, "PBEsol": 7.77, "RPBE": 6.84, "optB86b-vdW": 7.45}, "Si-rich": {"r²SCAN": 6.26, "PBEsol": 5.76, "RPBE": 5.46, "optB86b-vdW": 5.75}}, "binding energy of the lowest pair, eV": {"r²SCAN": 0.3, "PBEsol": 0.3, "RPBE": 0.26, "optB86b-vdW": 0.26}, "activation energy at a fixed concentration of vacancies, eV": {"r²SCAN": 4.99, "PBEsol": 4.83, "RPBE": 4.44, "optB86b-vdW": 4.66}, "r²SCAN binding energy of a pair 4.69 Å apart, partly with the quicker settings, eV": 0.06, "the path's highest hop that moves the guest": {"in which": "an atom of Si moves 3.04 Å and the guest moves 2.85 Å", "its top over the lowest pair, eV": {"r²SCAN": 5.29, "PBEsol": 5.13, "RPBE": 4.7, "optB86b-vdW": 4.92}}, "directions": "That barrier is for travel along [0 0 1] or any equivalent. A vacancy that goes further than 6.0 Å from the guest wasn't tried, and might open more directions at that barrier.", "migration barrier within the (0 1 0) plane or any equivalent (an upper bound), eV": {"r²SCAN": 5.49, "PBEsol": 5.66, "RPBE": 5.07, "optB86b-vdW": 5.28}, "migration barrier in all three dimensions (an upper bound), eV": {"r²SCAN": 6.97, "PBEsol": 7.17, "RPBE": 6.46, "optB86b-vdW": 6.8}, "agreement": "r²SCAN, PBEsol, RPBE and optB86b-vdW put the migration barrier from 4.70 to 5.29 eV, a spread of 11% of r²SCAN's value."}, "rates": {"about": "Each is log₁₀ of a rate in s⁻¹, as ν exp(−E/kT) with that functional's energy. ν is 3.8 THz, the frequency in a sine-shaped well of the limiting hop's r²SCAN height, length and mass. That leaves out the entropy and the number of equivalent hops, which can add two or more decades, and an error of 0.1 eV is 0.75 decades at 400 °C.", "one pair's passages over the highest saddle": {"100 °C": {"r²SCAN": -58.9, "PBEsol": -56.7, "RPBE": -50.9, "optB86b-vdW": -53.9}, "400 °C": {"r²SCAN": -27.0, "PBEsol": -25.8, "RPBE": -22.6, "optB86b-vdW": -24.3}, "800 °C": {"r²SCAN": -12.3, "PBEsol": -11.5, "RPBE": -9.5, "optB86b-vdW": -10.5}}}, "the lowest form, in r²SCAN": {"form": "The guest is on a site of Ti, 0.05 Å from its centre. Empty site: Ti (3.4 Å from the guest).", "guest's nearest atoms' distances, Å": {"Si": [2.57, 2.57, 2.59, 2.59, 2.63, 2.65, 2.65, 2.65, 2.91, 2.91]}, "guest's Bader charge, e": 0.29, "guest's Bader volume, Å³": 16.2, "guest's moment, μB": 0.0, "relaxation volume, Å³": -7.4, "atoms around the guest (x y z from it, Å)": "Si 1.77 0.73 1.72; Si -1.77 0.73 1.72; Si 1.72 0.75 -1.79; Si -1.72 0.75 -1.79; Si 0.00 -1.94 1.77; Si 1.78 -1.96 -0.02; Si -1.78 -1.96 -0.02; Si 0.00 -1.94 -1.80; Si 1.65 2.39 -0.07; Si -1.65 2.39 -0.07; Ti 0.00 2.84 1.79"}, "the highest saddle, in r²SCAN": {"on a hop in which": "an atom of Si moves 3.04 Å and the guest moves 2.85 Å", "guest's nearest atoms' distances, Å": {"Si": [2.37, 2.37, 2.46, 2.5, 2.66, 3.03], "Ti": [2.63]}, "guest's Bader charge, e": -0.03, "guest's Bader volume, Å³": 19.1, "guest's moment, μB": 0.0, "relaxation volume, Å³": 5.4, "atoms around the guest (x y z from it, Å)": "Si 0.01 1.72 -1.63; Si 1.31 -1.12 -1.64; Si 1.15 -0.76 2.03; Si -2.34 0.87 0.21; Ti -0.62 1.35 2.17; Si -2.12 -0.94 -1.31; Si -2.18 -0.93 1.88; Ti 2.92 -1.49 0.28; Si -0.55 3.28 0.30"}, "path": {"about": "Energies here are r²SCAN's with the quicker settings, over form A, which is the lowest with the final ones. These hops can be repeated without end, and each round advances the guest by 1.78 Å along [0 0 1] on average.", "forms": {"A": {"energy, eV": 0.0, "form": "The guest is on a site of Ti, 0.05 Å from its centre. Empty site: Ti (3.4 Å from the guest)."}, "B": {"energy, eV": 3.92, "form": "The guest lies off the sites, 0.76 Å from the nearest. Empty or shared sites: Si (0.8 Å from the guest), Ti (2.8 Å from the guest). An atom of Si (2.5 Å from the guest) stands on a site of Ti."}, "C": {"energy, eV": 4.45, "form": "The guest lies off the sites, 0.91 Å from the nearest. Empty or shared sites: Si (0.9 Å from the guest), Ti (1.8 Å from the guest), Ti (2.4 Å from the guest), Si (4.2 Å from the guest). An atom of Si (2.5 Å from the guest) lies off the sites, 2.33 Å from an atom of Si. An atom of Si (2.6 Å from the guest) lies off the sites, 2.34 Å from an atom of Si."}, "D": {"energy, eV": 4.14, "form": "The guest lies off the sites, 0.83 Å from the nearest. Empty or shared sites: Si (0.8 Å from the guest), Ti (1.9 Å from the guest). An atom of Si (2.5 Å from the guest) stands on a site of Ti."}, "E": {"energy, eV": 2.09, "form": "The guest is on a site of Ti, 0.15 Å from its centre. Empty or shared site: Si (2.7 Å from the guest). An atom of Si (3.8 Å from the guest) stands on a site of Ti."}, "F": {"energy, eV": 0.09, "form": "The guest is on a site of Ti, 0.07 Å from its centre. Empty site: Ti (3.6 Å from the guest)."}, "G": {"energy, eV": 3.51, "form": "The guest lies off the sites, 0.8 Å from the nearest. Empty or shared sites: Si (0.8 Å from the guest), Ti (2.2 Å from the guest). An atom of Si (2.5 Å from the guest) stands on a site of Ti."}}, "hops": [{"from": "A", "to": "B", "in which": "an atom of Si moves 3.04 Å and the guest moves 2.85 Å", "top, eV": 5.24}, {"from": "B", "to": "C", "in which": "an atom of Si moves 1.63 Å and an atom of Si moves 1.6 Å", "top, eV": 4.52}, {"from": "C", "to": "D", "in which": "an atom of Si moves 1.56 Å", "top, eV": 4.79}, {"from": "D", "to": "E", "in which": "the guest moves 2.05 Å", "top, eV": 4.83}, {"from": "E", "to": "A", "in which": "an atom of Si moves 2.29 Å and an atom of Si moves 1.94 Å", "top, eV": 2.27}, {"from": "A", "to": "F", "in which": "an atom of Ti moves 3.32 Å", "top, eV": 5.01}, {"from": "F", "to": "G", "in which": "an atom of Si moves 2.95 Å and the guest moves 2.18 Å", "top, eV": 4.57}, {"from": "G", "to": "G", "in which": "an atom of Si moves 2.31 Å and an atom of Si moves 2.31 Å", "top, eV": 3.95}, {"from": "G", "to": "F", "in which": "an atom of Si moves 2.95 Å and the guest moves 2.18 Å", "top, eV": 4.57}, {"from": "F", "to": "A", "in which": "an atom of Ti moves 3.32 Å", "top, eV": 5.01}]}, "run_times": ["r²SCAN relaxation of the perfect supercell, in our DFT code (120 atoms): 64 s on 16 vCPUs (AMD EPYC).", "r²SCAN single points at the full cutoff, on the fine mesh with a search for lower electronic states, and on the coarse mesh, in our DFT code, 9 runs (119 to 120 atoms): 26 to 40 s each on one H100.", "single points in PBEsol, RPBE, optB86b-vdW, in our DFT code, 4 runs (119 to 120 atoms): 10 to 31 s each on one H100.", "relaxations of a reference crystal or molecule in each functional, in our DFT code, 8 runs (1 to 8 atoms): 4 to 69 s each on 8 vCPUs (AMD EPYC).", "a search for forms and paths with the learned potential PET-OMat-S 1.0, which only proposes structures (119 atoms): 1,423 s on 8 vCPUs (Intel Xeon).", "a stretch of the search for the lowest path, which is many r²SCAN relaxations and elastic bands, in our DFT code, 2 runs (119 atoms): 939 to 1,169 s each on one H100.", "a search for forms and paths with the learned potential PET-MAD-S 1.6, which only proposes structures (119 atoms): 5,307 s on 8 vCPUs (AMD EPYC).", "a search for single sites' forms with the learned potential PET-OMat-S 1.0, which only proposes structures, 2 runs (119 to 120 atoms): 93 to 320 s each on 4 vCPUs (AMD EPYC).", "r²SCAN relaxations of one site, in our DFT code, 2 runs (119 to 120 atoms): 152 to 164 s each on 8 vCPUs (AMD EPYC, AMD EPYC 9755)."]}